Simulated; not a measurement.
{"film": "amorphous TiO₂", "guest": "Li", "method": "Plane-wave PAW DFT in our DFT code, at Γ, in fixed periodic cells with one added atom of the guest. Many starts were proposed by a learned potential, and r²SCAN found every structure here, with a cutoff of 330 eV, coarse grids and a held total spin. Energies are single points at those structures, with a free spin and the program's search for lower electronic states, in r²SCAN, r²SCAN+rVV10 and PBEsol at 570 eV, and in HSE06 and DD-PBE0 at 510 eV. (The cutoffs are smooth, and the program's warnings quote their upper ends, 10% higher.) Another method may prefer another site, spin or path than r²SCAN's. DD-PBE0 is PBE0 with 1/ε∞ of exact exchange, here 0.18. A full shell with a wide gap was tested for a magnetic state only in r²SCAN. There is no spin–orbit coupling, and no thermal or zero-point term. A cell's highest filled and lowest empty Kohn–Sham levels are given where they lie at the guest, shifted for its images, which can put them outside the gap.", "cells": "The film is modelled by 6 periodic cells, with no surface, which were chosen from 8 for a low energy and a wide gap. First the learned potential PET-MAD-S 1.6 quenched them from the melt at a median rate of about 50 K/ps, with springs to keep hot anions from pairing. r²SCAN, in an earlier build of our DFT code, then aged each by keeping whichever of over 100 local disturbances lowered it, and r²SCAN+rVV10 relaxed it to zero stress. This record uses 3 of them.", "check_against_measurements": "We found no measured energy of solution or charge level to check these against. Ten ions' bonds in silica, two silicate glasses and As₂Se₃ were a mean of 3.7% from those in X-ray absorption, and mostly too long, which missed our mark of 3%. The measured ions have compensating charges nearby, which these lack, and six are in a glass of another composition.", "known_errors": "Cells scatter by a median 0.14 eV, and in 10 trials another seed's first search moved the stablest energy by a mean of 0.15 eV (each about 6% of a typical one), and at worst by 0.65 eV. In cells four times as large, 9 energies at charge +1 moved by a mean of 0.02 eV (about 1%), 16 at +2 by 0.10 eV (2%), and 10 at higher charges by 0.25 eV (5%), and at worst by 0.53 eV. About a tenth of charged sites have a potential that is centred away from the guest, and can be further off. VASP's r²SCAN, at the same structures, differed from 21 energies of solution by a mean of 0.04 eV (1.5%). A search twice as hard found a site over 0.1 eV lower for 16 of 81 charges, and ended that much higher for 3. Real films have rarer and deeper sites, and other defects, than a few small cells do, and their density may differ.", "film_alone": {"atoms_in_a_cell": {"O": 72, "Ti": 36}, "density_g_per_cm3": 3.83, "r²SCAN_permittivity_at_Γ_as_a_median_of_three_cells": {"static": 33.0, "optical": 5.44}, "gap_at_Γ_eV": {"r²SCAN": 3.01, "r²SCAN+rVV10": 3.01, "PBEsol": 2.63, "HSE06": 4.2, "DD-PBE0": 4.3}}, "definitions": "An energy of solution is that of moving one atom from its own crystal (bcc Li, relaxed in each semilocal method on a dense mesh), or from the vacuum, to the lowest site found in a cell. Any electrons go to or from the middle of that method's gap. A real contact sets another Fermi level, and each eV higher adds the charge × 1 eV, so a negative energy needn't mean that the metal dissolves. A charge is the whole cell's, and needn't be the guest's oxidation state. Its images are corrected by Kumagai and Oba's scheme. Charges from 0 to +1 were tried. A learned potential relaxed over 100 starts in a cell, in its voids and its bonds, and at each charge r²SCAN relaxed the lowest few and some others. The guest replaces no atom, so a slow reaction with the film could end lower. A charge has values only if r²SCAN leaves no loose electron, hole or spin in the film in at least half of the cells, though the film's own bonds may take up or give a pair of electrons. A level under 0 or over the gap lies in a band. Two of the film's atoms count as bonded up to 0.33 Å over their covalent radii's sum, unless both are Si, Ge, B or P and they share two or more N, O or C neighbours. A bond is listed as broken or made only if their distance also changes by over 0.5 Å, and a metal's contacts with metals, Si or Ge aren't listed.", "stablest_charge_at_mid-gap": {"r²SCAN": "+1", "r²SCAN+rVV10": "+1", "PBEsol": "+1", "HSE06": "+1", "DD-PBE0": "+1"}, "its_mean_energy_of_solution_eV": {"from_its_crystal": {"r²SCAN": -3.79, "r²SCAN+rVV10": -3.86, "PBEsol": -3.54}, "from_the_free_atom": {"r²SCAN": -5.37, "r²SCAN+rVV10": -5.48, "PBEsol": -5.22, "HSE06": -5.35, "DD-PBE0": -5.27}}, "references'_moments_μB": {"the_free_atom": 1.0}, "methods_agree_on": {"the_sign_from_its_crystal": true, "the_sign_from_the_free_atom": true}, "by_charge": {"+1": {"mean_from_its_crystal_eV": {"r²SCAN": -3.79, "r²SCAN+rVV10": -3.86, "PBEsol": -3.54}, "mean_from_the_free_atom_eV": {"r²SCAN": -5.37, "r²SCAN+rVV10": -5.48, "PBEsol": -5.22, "HSE06": -5.35, "DD-PBE0": -5.27}, "r²SCAN_lowest_sites": {"cell 1": {"from_its_crystal_eV": -3.76, "charge_correction_in_that_eV": 0.08, "film's_bonds_changed": "none", "neighbours_Å": "O 2.04, O 2.07, O 2.14, O 2.17", "guest's_Bader_charge_e": 0.92, "cell's_moment_μB": 0, "atoms_within_3.6_Å_of_the_guest_xyz": "O 0.97 1.74 0.45; O -1.44 -0.34 -1.45; O 1.79 -0.14 -1.17; O -0.35 -0.83 1.97; O 0.48 -2.41 -1.80; O 1.21 -2.66 0.88; Ti 2.45 1.57 -0.95; Ti -1.40 -2.05 -2.05; Ti 2.10 1.41 2.03; Ti 1.11 -1.84 2.51; O 2.34 -0.39 2.32; Ti 2.21 -1.64 -2.08; Ti -2.36 1.05 -2.31; O 0.23 1.28 3.28; O -1.29 2.89 1.66"}, "cell 2": {"from_its_crystal_eV": -3.92, "charge_correction_in_that_eV": 0.07, "film's_bonds_changed": "none", "neighbours_Å": "O 2.01, O 2.06, O 2.11, O 2.12", "guest's_Bader_charge_e": 0.92, "cell's_moment_μB": 0, "atoms_within_3.6_Å_of_the_guest_xyz": "O -0.27 -0.39 -1.95; O 1.29 -1.60 -0.01; O 0.49 1.05 1.77; O -1.58 -0.61 1.27; O 0.02 2.52 -0.55; O 2.19 0.69 -1.81; O -1.20 -2.58 -0.81; O 2.93 0.42 0.53; Ti -1.43 0.53 2.65; Ti 0.00 2.90 1.18; Ti 2.92 -0.95 -0.79; Ti 0.51 -3.20 0.05; Ti 1.17 -0.24 -3.07; O -1.78 2.21 1.69; Ti 2.31 0.75 2.29; Ti -2.29 -2.32 0.82; Ti -1.29 -1.87 -2.51; O -1.85 1.63 -2.53"}, "cell 3": {"from_its_crystal_eV": -3.7, "charge_correction_in_that_eV": 0.05, "film's_bonds_changed": "none", "neighbours_Å": "O 1.96, O 2.06, O 2.13, O 2.14, O 2.14, O 2.47", "guest's_Bader_charge_e": 0.91, "cell's_moment_μB": 0, "atoms_within_3.6_Å_of_the_guest_xyz": "O 1.71 -0.93 0.27; O 1.14 1.38 -1.01; O -2.10 -0.04 -0.36; O -0.62 1.84 0.89; O -0.04 -0.98 -1.90; O -1.18 -0.35 2.14; O -1.09 -2.37 0.13; Ti 2.67 0.49 -0.26; Ti -2.33 -1.28 1.09; Ti -1.78 -0.26 -2.26; Ti -2.04 2.14 -0.17; O -1.71 1.73 -2.05; O 1.76 -0.05 2.67; Ti -0.04 -2.94 -1.37; Ti -1.14 1.66 2.68; Ti 2.08 -1.66 2.06; O 2.59 1.92 1.07; O 0.37 -2.25 2.57; Ti 0.93 3.10 -1.33"}}}}, "charges_with_no_value": {"0": "In r²SCAN an electron lies in the film, away from the guest, in most or all of the cells."}, "run_times": ["the guest's starting places, by geometry alone, 3 runs: 7 to 9 s each on 4 vCPUs (Intel Xeon).", "relaxations with a learned potential, and not DFT, 12 runs (109 atoms): 3 to 24 s each on one shared H100.", "relaxations at each charge, in r²SCAN at the searches' cutoff, in our DFT code, 3 runs (109 atoms): 446 to 687 s each on 8 vCPUs (AMD EPYC).", "single points in r²SCAN, then r²SCAN+rVV10, then PBEsol, with the search for lower states, in our DFT code, 6 runs (108 to 109 atoms): 77 to 193 s each on 8 vCPUs (AMD EPYC, Intel Xeon).", "single points in HSE06, then DD-PBE0, with the search for lower states, in our DFT code, 6 runs (108 to 109 atoms): 14 to 22 s each on one H200.", "relaxations of the film with the guest taken out, in r²SCAN at the searches' cutoff, in our DFT code, 3 runs (108 atoms): 29 to 54 s each on 4 vCPUs (AMD EPYC).", "the free atom in r²SCAN, in our DFT code (1 atoms): 29 s on 8 vCPUs (AMD EPYC).", "the free atom in r²SCAN+rVV10, in our DFT code (1 atoms): 35 s on 8 vCPUs (AMD EPYC).", "the free atom in PBEsol, in our DFT code (1 atoms): 17 s on 8 vCPUs (AMD EPYC).", "the free atom in HSE06, in our DFT code (1 atoms): 22 s on 8 vCPUs (AMD EPYC).", "the free atom in DD-PBE0, in our DFT code (1 atoms): 28 s on 8 vCPUs (AMD EPYC).", "the guest's own crystal, relaxed in r²SCAN, in our DFT code (1 atoms): 8 s on 8 vCPUs (AMD EPYC).", "the guest's own crystal, relaxed in r²SCAN+rVV10, in our DFT code (1 atoms): 10 s on 8 vCPUs (AMD EPYC).", "the guest's own crystal, relaxed in PBEsol, in our DFT code (1 atoms): 7 s on 8 vCPUs (AMD EPYC)."]}